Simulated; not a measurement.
{"formula": "RbAgPaSe3", "space_group": "Cmcm", "property": "relaxed structure and formation energy", "method": {"name": "r²SCAN+rVV10", "program": "dft", "known_error": "On compounds of Pa to Cm in our tests, with or without rVV10, it missed over 50 measured formation enthalpies by 0.07 to 0.08 eV per atom and 147 volumes by 2.2% on average. Its competing phases and elements may have used any of our builds. Put on one zero, their energies agreed within 0.13 meV per atom in nine of ten, but about one magnetic run in fifty ended in another state."}, "notes": ["A learned potential took the relaxation's first steps, and DFT finished it. No distortion of lower symmetry was looked for, except any that an order of spins or orbitals brings, so the crystal may be unstable against one.", "The values with spin–orbit coupling rest on a further run, with no atom moved and the spins started along c. All the others leave it out. With Pa to Cm we haven't tested the coupling's effect on the formation energy against measurement, and it can differ much between functionals and between programs.", "The hull is built from a list of measured and predicted phases of these elements, in the same method. Most of those were relaxed by a learned potential and then loosely by DFT, which in a few left the potential's cell as it was.", "In our tests the cohesive energies of 22 transition metals missed by 0.4 eV per atom on average, and a compound carries its elements' errors in proportion.", "In our tests the cohesive energies of Th to Cm missed by up to 1 eV per atom.", "A label such as Se1 counts that element's sites, in the structure's order.", "The formation energy is relative to bcc Rb, fcc Ag, tetragonal Pa and trigonal Se.", "Our list of phases has no other structure of this formula, so none was compared.", "Few compounds of Pa have been made, so a missing competing phase is likelier than usual.", "A partly filled 5f shell has several states in r²SCAN, and a calculation can end in one that is up to 0.1 eV per atom above the lowest, with another gap and another ranking of the magnetic orders.", "The moments on protactinium are the spins alone, without the orbital moment, which opposes the spin and is usually as large or larger. The real moments on protactinium, and their order, may be quite different, or they may vanish.", "Protactinium has no stable isotope, so this crystal is radioactive.", "Its gap is called direct or indirect in the zone of the magnetic cell, which is twice as large as the crystal's primitive cell and folds its bands. r²SCAN puts the filled 5f levels of protactinium too high and the empty ones too low, so the real gap may be much wider than r²SCAN's.", "With spin–orbit coupling a gap in r²SCAN+rVV10 is usually too narrow, so it needn't be nearer the real one than the gap without.", "r²SCAN+rVV10 can choose the wrong magnetic order, or give one to a crystal that really has none."], "caution": "Some of these results are doubtful; see the notes after them.", "structure": {"cell": {"a": 4.27, "b": 14.798, "c": 10.933}, "sites": [["Rb", "4c", 0, 0.2539, 0.25], ["Ag", "4c", 0, 0.5414, 0.25], ["Pa", "4a", 0, 0, 0], ["Se", "4c", 0, 0.9344, 0.25], ["Se", "8f", 0, 0.3716, 0.543]], "relaxed_in": "r²SCAN+rVV10", "before_relaxation": {"source": "a calculated one from the Open Quantum Materials Database", "space_group": "Cmcm", "cell": {"a": 4.276, "b": 15.21, "c": 10.94}, "sites": [["Rb", "4c", 0, 0.2538, 0.25], ["Ag", "4c", 0, 0.542, 0.25], ["Pa", "4a", 0, 0, 0], ["Se", "4c", 0, 0.9351, 0.25], ["Se", "8f", 0, 0.3748, 0.5399]]}}, "values": {"formation_energy_eV_per_atom": -1.335, "energy_above_hull_meV_per_atom": 0, "cohesive_energy_eV_per_atom": 4.5, "band_gap_eV": 0.84, "gap_is_direct": true, "least_direct_gap_eV": 0.84, "density_g_per_cm3": 6.36, "volume_Å3_per_atom": 28.78, "magnetic_order": "antiferromagnetic", "kind_of_order_is_decided_in_this_method": true, "net_moment_μB_per_formula_unit": 0.0, "formation_energy_with_spin_orbit_eV_per_atom": -1.331, "band_gap_with_spin_orbit_eV": 0.69, "dimensions_of_bonding": 3, "is_polar": false, "nearest_neighbours_Å": {"Ag–Se": 2.6, "Pa–Se": 2.9, "Rb–Se": 3.42}, "neighbours": {"Rb": "8 Se (2 at 3.42, 4 at 3.62 and 2 at 3.65 Å)", "Ag": "4 Se (2 at 2.60 and 2 at 2.66 Å) and 4 Pa at 3.52 Å [AgSe₄ tetrahedron, angles 107 to 121°]", "Pa": "6 Se at 2.90 Å and 4 Ag at 3.52 Å [PaSe₆ octahedron, angles 85 to 95°]", "Se1": "2 Ag at 2.66 Å, 2 Pa at 2.90 Å and 2 Rb at 3.42 Å", "Se2": "1 Ag at 2.60 Å, 2 Pa at 2.90 Å and 3 Rb (2 at 3.62 and 1 at 3.65 Å)"}, "shortest_distances_of_other_pairs_Å": {"Rb–Ag": 3.8}, "lowest_mixture_of_other_formulas": [{"formula": "RbPaSe3", "space_group": "Cmcm", "share_of_atoms": 0.833, "formation_energy_eV_per_atom": -1.597, "structure_is_from": "our own calculations"}, {"formula": "Ag", "share_of_atoms": 0.167}], "energy_above_that_mixture_meV_per_atom": -4}, "notes_on_the_results": {"notes": ["Through its 4 Se, Ag shares edges with 4 Pa, and corners with 2 Ag (Ag–Se–Ag 107°). Through its 6 Se, Pa shares edges with 4 Ag and 2 Pa, and corners with 2 Pa (Pa–Se–Pa 141°). That count leaves out Rb.", "The relaxed crystal is itself among the listed phases, one built by analogy with a form of RbAgUSe₃.", "Its band edges weren't searched for again with spin–orbit coupling, so its gap with that may be too wide."]}, "run_times": {"relaxation_and_ground_state": ["The learned potential PET-MAD, first guess at the structure, which DFT may not use (12 atoms): 9 s on 4 vCPUs (AMD EPYC).", "r²SCAN+rVV10 single point, 2 runs (12 atoms): 45 s (144 k-points, light settings) and 56 s (48 k-points, spin-polarised) on 4 vCPUs (Intel Xeon).", "r²SCAN+rVV10 single point, 13 runs (spin-polarised): from 7 s (12 atoms, 144 k-points, light settings) to 3.3 min (24 atoms, 90 k-points, light settings) on 16 vCPUs, summing to 12 min.", "r²SCAN+rVV10 relaxation, 2 runs (spin-polarised, 5 steps): 45 s (12 atoms, 120 k-points) and 2.2 min (24 atoms, 36 k-points) on 16 vCPUs (Intel Xeon).", "r²SCAN+rVV10 single point with band energies, 3 runs (24 atoms, spin-polarised): from 20 s (20 k-points, bands at 16 k-points) to 4.0 min (60 k-points, bands at 86 k-points) on 16 vCPUs, summing to 6.2 min.", "r²SCAN+rVV10+SOC single point with band energies (24 atoms, 20 k-points, bands at 16 k-points): 61 s on 16 vCPUs (AMD EPYC).", "Together these used 6.1 vCPU-hours."]}}